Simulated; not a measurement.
{"material": "amorphous SiO₂/largely crystalline HfO₂ with an oxide layer of 75% Be and 25% Tb", "family": "dipole layers between amorphous silica and largely crystalline hafnia", "design": {"dopant": "Be", "codopant": "Tb", "share": 25}, "added_cations_1e14_per_cm2": {"Be": 5.44, "Tb": 1.81}, "method": "Learned potentials made this structure. NEP89 quenched the two films, and PET-MAD relaxed them, and then, with every mass set to 25 u, melted the middle of the stack at 5000 K, held it at 3200 K for 4.5 ps, cooled it to 1400 K in 9 ps and then to 100 K, and relaxed it. r²SCAN in our DFT code at 500 eV (PAW, Γ point, dipole correction) then relaxed it for up to 12 steps, towards 0.12 eV/Å. Atoms tagged 0 stayed where the potentials put them, and those tagged 2 moved as one body. The undoped stacks' and crystalline oxides' values were calculated beforehand in our DFT code, with the same PAW files. A threshold shift is the vacuum step of a blank, which is the same stack with a layer of HfO₂, less this stack's. The learned potential is poor for open 4f shells, so it melted Y in place of Tb, and only the DFT relaxation tells the two apart. There Tb is trivalent, with its 4f electrons held in the core, so their levels are left out of the gap.", "check_against_measurements": {"summary": "This method missed its check against measured shifts twice. At first, against the stack with no layer, only three of La, Al, Y, Mg and Sc had the right sign, where four were asked. The blank was brought in after that, and Ti, Ta, Sr and three lanthanides were tried, the last with Y standing in for them in the melt. Differences between layers were then 0.32 V off (root mean square), where 0.25 was allowed and predicting no change gives 0.44. Against the blank, ten of the 11 shifts were too negative, and two of the three measured as positive weren't reproduced. The most negative shift was about twice the largest reported for it, and for the four new elements with negative measured shifts, differences were no better than predicting none. So the check supports a large change's direction, and not its size. Most measured doses are unknown, and two values are inferred from abstracts. The other elements, and the gap, thickness and energy, are unchecked.", "properties": {"threshold shift": {"bar": "missed, with differences between layers 0.32 V off, where 0.25 was allowed and predicting no change gives 0.44, and two of three measured positive shifts not reproduced", "least_change_taken_as_resolved": "0.75 V"}}}, "limits": "There is no silicon channel, gate metal or fixed charge, and the layer was put at the interface by hand. The potentials have no explicit long-range electrostatics. PET-MAD's energies favour large dipoles more than r²SCAN's do, so it probably exaggerates differences between layers. The slab's free faces can set its gap. The melt's height is fixed by an assumed volume for each oxide, which the added thickness mostly repeats.", "caution": "Some of these results are doubtful; see the notes after them.", "zero_of_the_shifts": "The blank only adds HfO₂ to HfO₂, which should shift nothing, yet its vacuum step lies 0.26 ± 0.05 V from that of the stack with no layer, for an unknown cause. So the zero of these shifts is unsure by about that much, and those from the blank were mostly more negative than the measured ones. This layer's mean shift is negative from the blank and positive from the stack with no layer, so the calculation doesn't show which way it moves a threshold.", "cells": 128, "threshold_shift_V": {"mean": -0.131, "standard_error": 0.073}, "added_thickness_angstrom": {"mean": 1.503, "standard_error": 0.021}, "slab_gap_r2SCAN_plus_HSE06_opening_eV": {"mean": 5.055, "standard_error": 0.05}, "energy_per_cation_from_crystalline_oxide_eV": {"mean": 0.321, "standard_error": 0.033}, "single_cells_shifts_V": [0.13, -1.19, 0.45, -1.19, -0.63, 0.25, 0.48, -1.37, 0.19, -0.7, -0.42, 0.39, -0.14, 0.75, 0.6, 0.05, -0.87, -0.44, 1.33, -0.22, -0.2, 0.36, -0.66, 0.54, -1.38, 1.99, -1.62, 0.66, -1.22, 0.87, 0.79, -1.33, 0.19, -0.04, 1.38, -0.53, -0.36, -0.62, -0.74, 0.15, -1.86, 0.35, -1.01, -1.11, 0.46, -0.81, 0.83, -0.35, 0.02, -0.13, 0.23, -0.03, 0.01, 0.03, 1.29, 0.47, -0.52, -0.51, 0.05, -0.09, 0.36, -0.63, -0.56, 0.67, -0.37, 0.67, -0.17, -0.79, -0.64, -1.43, -1.12, 1.32, -0.38, 0.67, -0.22, 0.76, 0.44, -0.9, -0.68, 0.36, -1.28, 1.43, 0.73, 0.17, -0.31, 0.07, -0.61, 0.22, 0.29, -0.82, -1.54, -0.13, 1.05, -0.78, -0.95, 0.82, 0.1, -0.01, -0.9, -0.39, -1.08, 0.13, 1.1, 0.52, -2.26, 1.58, -0.3, 0.14, -0.2, -2.24, -0.26, 0.1, -0.88, 0.43, 1.02, -0.66, 0.17, -1.06, 1.16, -1.0, -0.68, 0.42, 1.82, 0.05, -0.42, -0.69, 0.02, -1.22], "report": "Means over 128 cells, each ± its standard error. Learned potentials melted, quenched and relaxed them, and r²SCAN relaxed their middles further.\nThreshold shift from the blank: −0.13 ± 0.07 V. Single cells scatter by 0.82 V, with quartiles of −0.68, −0.11 and +0.42 V.\nThat is a dipole of −0.05 ± 0.03 D for each added cation, counted positive where the hafnia's side is positive.\nFrom the stack with no layer, the shift would be +0.13 ± 0.08 V. The check against measurements didn't settle which zero is better. The two zeros give opposite signs here.\nFormal ionic charges on the same atoms, with no electronic screening, would give −0.09 ± 0.36 V from the blank.\nIn 4 of the cells, HSE06 at fixed atoms moves the shift by −0.05 ± 0.01 V. That isn't included.\nNo measured shift was compared for Be.\nNo measured shift was compared for Tb.\nBe: effective coordination number 3.2, with Be–O bonds of 1.58 Å. Of its oxygens, 48% also bind Si and 59% Hf. Its depths have a standard deviation of 2.1 Å.\nTb: effective coordination number 5.3, with Tb–O bonds of 2.28 Å. Of its oxygens, 46% also bind Si and 62% Hf. Its depths have a standard deviation of 1.5 Å.\nAgainst the stack with no layer, Si–O–Si bridges change by −2.8 ± 0.2 a cell, and oxygens on just one Si by +5.7 ± 0.4. Against the blank, whose HfO₂ itself opens about two bridges, they change by −0.8 ± 0.2 and +1.6 ± 0.4.\nCells with an O–O bond: 1.\nThickness added to the stack with no layer: +1.50 ± 0.02 Å. The melt was held 1.47 Å taller, by an assumed 20.2 Å³ for each added cation with its oxygen, so this thickness mostly repeats an input.\nGap of the whole slab: 5.05 ± 0.05 eV, against 5.09 in the blank. It is r²SCAN's mean of 3.94 eV, plus the 1.12 eV that HSE06 adds in 4 of the cells.\nIn r²SCAN the highest filled state lies 94% on O, with 29% in the two unmelted outer layers. In r²SCAN the lowest empty state lies 52% on Hf, 43% on O, with 66% in the two unmelted outer layers. A state's shares are as our DFT code divides it among the atoms, and another division would give other shares.\nEnergy to take in a cation from BeO (space group 186, relaxed in r²SCAN in VASP) and Tb₂O₃ (space group 206, relaxed in r²SCAN in VASP): +0.32 ± 0.03 eV. It includes what the fast quench leaves in the glass.\nThe learned potential is poor for open 4f shells, so it melted Y in place of Tb, and only the DFT relaxation tells the two apart. There Tb is trivalent, with its 4f electrons held in the core, so their levels are left out of the gap.\nr²SCAN's root mean square force on the melted atoms was 0.19 eV/Å before it relaxed them. The largest force left in a cell has a median of 0.10 eV/Å, and is at most 8.39.", "notes_on_the_results": {"known_limit": "Where our DFT code holds a lanthanide's 4f shell in the core, it uses pslibrary's PAW files with an added f projector. That projector was set by agreement with VASP, so a repeat in VASP isn't wholly independent. "}, "run_times": ["melt and quench of 2 cells with the learned potential PET-MAD, 64 runs (161 atoms): 2,638 to 6,477 s each on 4 vCPUs (AMD EPYC, Intel Xeon).", "r²SCAN relaxation in our DFT code, 128 runs (161 atoms): 132 to 972 s each on 16 vCPUs (AMD EPYC, Intel Xeon).", "HSE06 single point in our DFT code, 4 runs (161 atoms): 801 to 875 s each on 16 vCPUs (AMD EPYC, Intel Xeon)."]}